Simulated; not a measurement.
{"defect": "a vacancy of O", "passivant": "Cl", "place": "0.5 Å into the amorphous InGaZnO₄ from interface 1, amorphous InGaZnO₄ under amorphous SiO₂", "stack": "amorphous SiO₂ on amorphous InGaZnO₄ (model 2)", "series": ["the passivants of one O vacancy (at O186, a vacancy of O) in a stack of amorphous SiO₂ on amorphous InGaZnO₄ (model 2), by the passivant", "Cl at the O vacancy of amorphous SiO₂ in a stack of amorphous SiO₂ on amorphous InGaZnO₄ (model 2), by its depth at interface 1, amorphous InGaZnO₄ under amorphous SiO₂"], "model": "The clean cell has 245 atoms and is 11.0 × 11.0 Å in the plane. It repeats 14 Å of amorphous InGaZnO₄ and 13 Å of amorphous SiO₂, with no vacuum. The periodic stack has 14 Å of amorphous InGaZnO₄ and 13 Å of amorphous SiO₂, with two abrupt interfaces and no hydrogen. Both glasses were melted and quenched together, with walls to keep their cations from mixing, on the learned potential NEP89, and then annealed on the learned potential PET-MAD, while a restraint kept the layers from polarising along the normal. This one was chosen from 8 that r²SCAN relaxed, by their energies, gaps, built-in fields and odd coordinations. r²SCAN aged it by keeping whichever of 280 local disturbances lowered it, and relaxed its atoms and its period at a fixed area. It is one model of many possible local structures.", "method": "Plane-wave PAW DFT in our DFT code, with waves that fade out about a cutoff of 510 eV and end at 561, the one k-point (¼, ¼, ¼) and 0.01 eV of Gaussian smearing. The meta-GGA r²SCAN and the screened hybrid HSE06 each relaxed all the atoms, at a fixed lattice. The learned potential PET-MAD, which knows no charge, relaxed 52 starts of the bare defect and 48 with the passivant, and proposed their forms. Rough neutral single points, and then the relaxed states' orbitals, suggested which charges could be stable with the Fermi level between about -1.5 and 4.2 eV on HSE06's scale below. No charge past ±4 was tried, nor past ±2 in a cell that differs from the clean one only by an O atom or an added H. r²SCAN relaxed the likeliest forms, and any that were built by rule, with the charge +2, +1 or 0 when bare and +1 or 0 with the passivant. In each charge that the bare defect or the passivated one held, it also relaxed any new form among the lowest two that another learned potential found from those forms and 32 or more distortions. For the bare and the passivated defect that search had two rounds, whose starts and forms are counted together, repeats included. The second had more and other distortions, and handed up to twice as many forms to r²SCAN. HSE06 relaxed the lowest of them, and further starts. Each charge's lowest state was then solved again with a free spin and a search for lower electronic states. A charge counts only if it stays at the defect, and its periodic images are removed by this study's own solution of Komsa and Pasquarello's model for layered dielectrics. The single points are only of the charges that HSE06 holds. So small a cell can't show a shallow level. A layer's band edges are calculated apart, in the same functional on a k-mesh, and lined up by the potential at its inner atoms. They are the bulk material's, and lack a thin layer's confinement, though a monolayer's are those of the lone sheet. A crystal's have r²SCAN's shift from spin–orbit coupling, which nothing else has, and a glass's lie in the tails of its bands. No energy has vibrations or temperature.", "known_errors": "Against 10 measured activation energies of H₂'s reaction with dangling bonds and of the H's loss, with zero-point terms, HSE06 was 0.35 eV off on average (16% of their size). That missed our marks, but beat predicting no change between like cases. The others' mean misses were: HISS 0.36 eV (17%), r²SCAN 0.39 eV (18%). At the Si and Ge of a channel, its barriers counted from H₂ in the gas were on average 0.33 eV too low (21%), and its energies to free an H atom 0.48 eV too high (18%). Some of the measured barriers count from H₂ dissolved in the oxide, which could move that first error by 0.1 eV (6%) either way. Those are all in Si, SiGe, SiC or SiO₂, and no other material's, passivant's or step's energy was checked. r²SCAN's anharmonic X–H stretches were on average 2.6% from 12 measured ones, some of them on free surfaces. That failed our check, as it did no better between like cases than predicting no change. Against 10 measured levels of dangling bonds at Si and SiC under SiO₂, HSE06 was 0.58 eV off on average (28% of the gap). That failed our check, as it did no better between like cases than predicting no change. On Si its +1/0 levels were on average 0.31 eV too low (28%), and its 0/−1 levels 0.13 eV too high (12%). On SiC those of a C adatom over a second-layer C, which may not be the measured centre, were 2.01 eV too high (62%). Against 46 measured levels of main-group defects in bulk crystals, placed in the middle of such stacks' channels, HSE06 gave a value for 43, and was 0.13 eV off on average (7% of the gap). That missed our marks, but beat predicting no change between like cases. Against 24 measured levels of transition metals placed likewise, HSE06 was 0.18 eV off on average (13% of the gap). That passed our check. Against 9 measured levels in insulators, which are less surely assigned, HSE06 gave a value for 7, and was 0.54 eV off on average (8% of the insulator's calculated gap), mostly too low. That missed our marks, but beat predicting no change between like cases. Against 36 measured valence offsets at insulators, HSE06 was 0.73 eV off on average (36% of their size), mostly too low. That missed our marks, but beat predicting no change between like cases. HSE06's isotropic hyperfine couplings were a median of 22% from 9 measured ones. That missed our marks, but beat predicting no change between like cases. This stack's HSE06 barrier for holes from amorphous InGaZnO₄ into amorphous SiO₂, as a mean over its interfaces, is 0.48 eV (30%) under one laboratory's measurement. A 4×4 k-mesh moved r²SCAN's formation energies of seven defects by up to 0.03 eV (about 1%) in a stack on Si that is 12 Å wide, and a Si vacancy's by 0.18 eV (about 5%) in one of 11 Å. The search for forms had one round unless the method says two, and it can miss a lower one, above all in a glass. After one round, a harder search put some charge over 0.1 eV lower in r²SCAN in 18 of 70 random defects, by 0.55 eV on average (19% of those formation energies) and up to 1.3. After two, a third round did so in 8 of 50 others, by 0.47 eV on average (23% of those formation energies) and up to 1.0. A state with fewer than two unpaired electrons had our DFT code's light search for lower electronic states, and its standard one lowered none of 180 such states. In 139 defects, VASP's r²SCAN levels on the same structures differed by 0.02 eV on average (0.8% of the first layer's HSE06 gap). In 73 cases drawn at random, a wider search from another seed found a passivated form over 0.1 eV lower in r²SCAN for 21, by up to 3.44 eV (74% of its binding energy). In 69 cases, VASP's r²SCAN binding energy on the same structures differed by 0.03 eV on average (0.5%).", "notes": ["Bare: In HSE06 these atoms have left their sites in the clean stack, by up to 2.2 Å: in charge +2, Si157; in charge +1 and 0, Zn44 and Si157. The energies and levels of such a charge include that rearrangement.", "Bare: In HSE06's charge +2, +1 and 0 the stack has rebonded well beyond the defect, and an atom over 5 Å away has moved by over 1 Å. Its energy and levels include that rearrangement.", "Bare: No vacancy was annealed. An ionic glass can close up around an ionised one, so charge +2 may reach lower forms, which would raise its levels. In two bulk cells of amorphous IGZO, anneals gained 0.5 to 0.9 eV, though much of that may have been the glass's own ageing.", "Bare: A level within about 1 eV of an edge of amorphous InGaZnO₄ may be that of a carrier which the glass traps by itself, beside the defect.", "Bare: At a level outside the gap of amorphous InGaZnO₄, one of the two charges would in time give its carrier to those bands. It stays at the defect here, since this thin cell's gap is wider or its own atoms hold it.", "With the passivant: In HSE06 these atoms have left their sites in the clean stack, by up to 1.8 Å: in charge +1, Zn44. The energies and levels of such a charge include that rearrangement.", "With the passivant: In HSE06's charge +1 the stack has rebonded well beyond the defect, and an atom over 5 Å away has moved by over 1 Å. Its energy and levels include that rearrangement.", "With the passivant: Other charges were tried only in r²SCAN, which gave none that HSE06 took up. This cell can't show a shallow level.", "Bare: In HSE06's charge +2, +1 and 0 the atoms that have moved or rebonded reach nearly or right across the cell, so that form may need its own periodic images. "], "conventions": "Edges, levels and orbitals count from each functional's own valence edge of amorphous InGaZnO₄, where that layer comes nearest to the bare defect. A built-in field makes that edge vary with depth, which moves any energy that changes the charge. A binding energy is what it takes to remove the passivant, and a reaction energy is negative where passivation gives energy off. An energy at an edge or at mid-gap has the Fermi level there in amorphous InGaZnO₄, and each defect in its lowest held charge. Atoms keep their numbers in the clean stack, added ones follow those, and z runs across the layers. Each near atom is at its periodic image nearest the defect, so a bond may cross the cell's edge. An IAO charge is an atom's charge in our DFT code's intrinsic atomic orbitals.", "band_edges_eV": {"HSE06": {"amorphous InGaZnO₄": {"valence": 0.0, "conduction": 2.62}, "amorphous SiO₂": {"valence": -1.47, "conduction": 6.0}}, "HISS": {"amorphous InGaZnO₄": {"valence": 0.0, "conduction": 3.55}, "amorphous SiO₂": {"valence": -1.63, "conduction": 6.91}}, "TASK": {"amorphous InGaZnO₄": {"valence": 0.0, "conduction": 2.47}, "amorphous SiO₂": {"valence": -1.7, "conduction": 6.8}}, "r²SCAN": {"amorphous InGaZnO₄": {"valence": 0.0, "conduction": 1.51}, "amorphous SiO₂": {"valence": -1.45, "conduction": 4.91}}}, "binding_energy_eV": {"against a free Cl atom": {"with both in charge +1": {"HSE06": 4.28, "HISS": 4.33, "r²SCAN": 4.54}, "at the valence edge": {"HSE06": 1.2, "HISS": 0.61, "r²SCAN": 2.39}, "at mid-gap": {"HSE06": 2.51, "HISS": 2.38, "r²SCAN": 3.15}, "at the conduction edge": {"HSE06": 3.82, "HISS": 3.87, "r²SCAN": 3.9}}}, "reaction_energy_at_mid-gap_eV": {"exchanging atoms with Cl₂ molecules": {"HSE06": -1.2, "HISS": -1.18, "r²SCAN": -1.85}, "from HCl, giving off 1/2 H₂": {"HSE06": -0.22, "HISS": -0.16}}, "effect on the gap of amorphous InGaZnO₄": {"bare, it has the charge +2 across the gap, as a fixed charge or an ionised donor; with the passivant, it has the charge +1 across the gap, as a fixed charge or an ionised donor": ["HSE06", "r²SCAN"], "bare, it has a deep level in the gap; with the passivant, it has the charge +1 across the gap, as a fixed charge or an ionised donor": ["HISS"]}, "lowest_held_charges_as_the_Fermi_level_rises_through_that_gap": {"bare": {"HSE06": ["+2"], "HISS": ["+2", "0"], "TASK": ["+2", "0"], "r²SCAN": ["+2"]}, "passivated": {"HSE06": ["+1"], "HISS": ["+1"], "r²SCAN": ["+1"]}}, "charge_transition_levels_eV": {"bare": {"+2/+1, which are never the lowest together in HSE06": {"HSE06": 3.08, "HISS": 3.72, "TASK": 2.25, "r²SCAN": 2.15}, "+2/0": {"HSE06": 2.8, "HISS": 3.41, "TASK": 1.97, "r²SCAN": 1.91}, "+1/0, which are never the lowest together in HSE06": {"HSE06": 2.51, "HISS": 3.09, "TASK": 1.7, "r²SCAN": 1.67}}, "passivated": "No deep level was found."}, "agreement_of_the_functionals": {"spread_of_the_binding_energy_at_mid-gap": "0.77 eV, or 31% of HSE06's binding energy", "all_give_the_reaction_with_the_elements_one_sign": true, "all_give_one_effect_on_the_gap": false}, "bare_at_mid-gap_in_HSE06": [{"charge": "+2", "net_spin_moment_mu_B": 0, "atoms": [{"atom": "Si157", "bonds_angstrom": {"O233": 1.594, "O204": 1.61, "O177": 1.629, "O134": 1.816}, "bond_angles_degrees": [94.7, 100.8, 105.3, 106.9, 123.1, 127.9], "iao_charge": 1.8, "iao_charge_in_the_clean_stack": 1.75}, {"atom": "Zn44", "bonds_angstrom": {"O224": 1.837, "O106": 1.851, "O126": 2.046, "O234": 2.139}, "bond_angles_degrees": [87.4, 92.5, 96.8, 97.9, 107.7, 158.4], "iao_charge": 1.53, "iao_charge_in_the_clean_stack": 1.53}, {"atom": "In33", "bonds_angstrom": {"O106": 2.033, "O78": 2.053, "O79": 2.082, "O122": 2.145, "O241": 2.207}, "iao_charge": 1.3, "iao_charge_in_the_clean_stack": 1.25}, {"atom": "In34", "bonds_angstrom": {"O98": 2.021, "O222": 2.12, "O78": 2.121, "O183": 2.241, "O82": 2.252}, "iao_charge": 1.3, "iao_charge_in_the_clean_stack": 1.29}, {"atom": "O192", "bonds_angstrom": {"Si158": 1.615, "In36": 2.102, "In23": 2.38}, "bond_angles_degrees": [92.8, 98.4, 114.5], "iao_charge": -0.89, "iao_charge_in_the_clean_stack": -0.91}, {"atom": "In36", "bonds_angstrom": {"O221": 2.024, "O233": 2.056, "O120": 2.067, "O192": 2.102, "O134": 2.256}, "iao_charge": 1.32, "iao_charge_in_the_clean_stack": 1.34}, {"atom": "O87", "bonds_angstrom": {"Si158": 1.606, "Si149": 1.638}, "bond_angles_degrees": [123.2], "iao_charge": -0.91}, {"atom": "Zn48", "bonds_angstrom": {"O89": 1.955, "O111": 1.957, "O107": 2.057, "O105": 2.11}, "bond_angles_degrees": [79.6, 91.6, 93.9, 103.2, 151.0, 158.5], "iao_charge": 1.54, "iao_charge_in_the_clean_stack": 1.54}], "distances_across_the_defect_angstrom": {"Zn44–In33": 3.47, "Si157–Zn44": 5.73, "Si157–In33": 6.25}, "new_bonds_angstrom": {"In36–O192": 2.1, "Zn44–O126": 2.05, "Zn56–O77": 2.13, "O134–Si157": 1.82}, "broken_bonds_angstrom": {"In34–O192": 3.06, "In36–O87": 3.13, "Zn48–O126": 2.98, "Zn56–O233": 3.49}, "largest_move_of_a_host_atom_angstrom": {"within 5 Å": 2.14, "beyond": 1.12}, "included_correction_for_periodic_images_eV": 0.16}], "passivated_in_HSE06": [{"charge": "+1", "net_spin_moment_mu_B": 0, "atoms": [{"atom": "Cl246", "bonds_angstrom": {"Si157": 2.129}, "iao_charge": -0.31}, {"atom": "In24", "bonds_angstrom": {"O76": 2.05, "O181": 2.102, "O79": 2.193, "O122": 2.23, "O99": 2.245}, "iao_charge": 1.25, "iao_charge_in_the_clean_stack": 1.24}, {"atom": "O77", "bonds_angstrom": {"Ga11": 1.846, "Ga12": 1.914, "Zn56": 2.047}, "bond_angles_degrees": [94.2, 122.4, 135.5], "iao_charge": -0.93, "iao_charge_in_the_clean_stack": -0.82}, {"atom": "In28", "bonds_angstrom": {"O180": 2.073, "O120": 2.094, "O134": 2.123, "O241": 2.178, "O113": 2.193}, "iao_charge": 1.28, "iao_charge_in_the_clean_stack": 1.3}, {"atom": "O207", "bonds_angstrom": {"Si168": 1.609, "Si153": 1.612}, "bond_angles_degrees": [135.1], "iao_charge": -0.91, "iao_charge_in_the_clean_stack": -0.87}, {"atom": "In34", "bonds_angstrom": {"O98": 2.001, "O222": 2.089, "O78": 2.115, "O82": 2.219, "O183": 2.233}, "iao_charge": 1.28, "iao_charge_in_the_clean_stack": 1.29}, {"atom": "O192", "bonds_angstrom": {"Si158": 1.605, "In36": 2.097, "In23": 2.37}, "bond_angles_degrees": [94.4, 101.3, 125.4], "iao_charge": -0.89, "iao_charge_in_the_clean_stack": -0.91}, {"atom": "In36", "bonds_angstrom": {"O233": 2.038, "O221": 2.081, "O192": 2.097, "O120": 2.208, "O134": 2.255}, "iao_charge": 1.33, "iao_charge_in_the_clean_stack": 1.34}], "new_bonds_angstrom": {"Ga6–O202": 2.02, "In28–O134": 2.12, "In36–O192": 2.1, "Zn44–O120": 2.02, "Zn44–O126": 2.11, "Zn56–O77": 2.05, "Si157–Cl246": 2.13}, "broken_bonds_angstrom": {"In24–O77": 2.77, "In28–O207": 3.14, "In34–O192": 3.36, "In36–O87": 3.47, "Zn44–O234": 2.93, "Zn56–O233": 3.81}, "largest_move_of_a_host_atom_angstrom": {"within 5 Å": 1.82, "beyond": 1.34}, "included_correction_for_periodic_images_eV": 0.0, "near_atoms_angstrom": {"Cl246": [0.0, 0.0, 0.0], "Si157": [1.24, -0.82, 1.53], "O177": [0.13, -1.68, 2.31], "O233": [2.32, -1.55, 0.67], "In33": [-2.03, 2.15, -0.83], "O204": [1.84, 0.31, 2.53], "O79": [-0.54, 3.1, 0.39], "O106": [-2.59, 0.42, -1.81], "O76": [2.21, 2.24, -0.66], "Zn56": [2.42, 1.04, -2.11], "O224": [-2.44, -2.57, -0.12], "O210": [0.12, 2.13, 2.92], "O234": [-1.12, -2.28, -2.59], "O86": [0.95, 0.16, -3.53], "Zn44": [-3.33, -1.18, -1.0], "O122": [-0.64, 2.94, -2.3], "Si174": [-0.44, 3.33, 2.02], "O241": [-3.42, 1.93, 0.86], "In24": [0.97, 3.83, -1.03], "Ga12": [0.15, 1.95, -3.68], "O77": [1.91, 2.61, -3.33], "In36": [4.23, -2.16, 0.26], "O207": [-3.81, -0.69, 2.99], "O221": [3.71, -2.97, -1.58], "O78": [-3.39, 3.48, -1.72], "O134": [4.83, -0.71, 1.88], "O120": [-5.23, -0.77, -0.48], "O180": [4.51, 2.4, 1.64], "Si153": [-3.53, 0.47, 4.08], "In28": [-5.34, 0.91, 0.77], "O113": [5.11, 1.58, -1.24], "O99": [2.66, 4.97, -0.1], "O82": [-2.34, -4.7, -2.22], "O181": [0.28, -5.44, -2.0], "O98": [-3.23, -4.89, 0.75], "Si168": [-5.06, -1.62, 2.61], "O192": [4.39, -4.23, 0.54], "Si158": [3.27, -5.18, 1.19], "Ga11": [3.17, 3.57, -4.28], "In23": [4.04, -5.02, -1.67], "In34": [-3.94, 5.39, -0.97], "O183": [5.15, 4.24, -1.01], "O222": [-5.03, -4.69, -2.49]}}], "higher_forms_with_the_passivant": {"charge +1": {"HSE06": [{"eV_higher": 0.17, "net_spin_moment_mu_B": 0, "new_bonds_angstrom": {"In33–Cl246": 2.64, "In36–O192": 2.1, "Zn44–Cl246": 2.22, "Zn56–O77": 2.16, "O134–Si157": 1.8}, "broken_bonds_angstrom": {"In34–O192": 3.07, "In36–O87": 3.18, "Zn56–O233": 3.25}}], "r²SCAN": [{"eV_higher": 0.14, "net_spin_moment_mu_B": 0, "new_bonds_angstrom": {"In33–Cl246": 2.63, "In36–O192": 2.12, "Zn44–Cl246": 2.23, "Zn56–O77": 2.21, "O134–Si157": 1.81}, "broken_bonds_angstrom": {"In34–O192": 3.04, "In36–O87": 3.2, "Zn56–O233": 3.11}}, {"eV_higher": 0.17, "net_spin_moment_mu_B": 0, "new_bonds_angstrom": {"In36–O192": 2.21, "Zn44–Cl246": 2.39, "Zn56–O77": 2.14, "Si157–Cl246": 2.24}, "broken_bonds_angstrom": {"In34–O192": 2.87, "In36–O87": 2.82, "Zn56–O233": 3.43}}]}}, "charges_tried_and_not_held_with_the_passivant": {"r²SCAN": {"0": "an electron lay in the stack's own empty states, wholly or in part"}}, "run_times": ["r²SCAN relaxation in our DFT code, 34 runs (244 to 245 atoms): 64 to 596 s each on 16 vCPUs (AMD EPYC).", "search of the defect's forms with the learned potential PET-MAD, 4 runs (244 to 245 atoms): 281 to 568 s each on 16 vCPUs (AMD EPYC).", "r²SCAN single point with a search for lower states in our DFT code, 5 runs (244 to 245 atoms): 119 to 271 s each on 16 vCPUs (AMD EPYC).", "r²SCAN rough single points on the proposed forms in our DFT code, 9 runs (244 to 245 atoms): 32 to 149 s each on 16 vCPUs (AMD EPYC, Intel Xeon).", "relaxations with a learned potential, and not DFT, 8 runs (244 to 245 atoms): 8 to 15 s each on one shared H100.", "HSE06 relaxation in our DFT code, 3 runs (245 atoms): 405 to 499 s each on 16 vCPUs (AMD EPYC).", "HSE06 single point with a search for lower states in our DFT code, 4 runs (244 to 245 atoms): 35 to 66 s each on one H200.", "HSE06 relaxation in our DFT code, 2 runs (244 atoms): 21 to 22 s each on one H100.", "HSE06 relaxation in our DFT code, 2 runs (244 atoms): 23 to 40 s each on one H200.", "HISS single point with a search for lower states in our DFT code, 3 runs (244 to 245 atoms): 50 to 78 s each on one H200.", "HISS single point with a search for lower states in our DFT code, 2 runs (244 to 245 atoms): 72 to 79 s each on one H100.", "TASK single point with a search for lower states in our DFT code, 4 runs (244 to 245 atoms): 122 to 299 s each on 16 vCPUs (AMD EPYC, Intel Xeon).", "HSE06 single point with a search for lower states in our DFT code (245 atoms): 42 s on one H100."]}